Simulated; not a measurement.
{"formula": "UIrSi", "space_group": "Pnma", "property": "magnetic ground state among collinear orders", "method": {"name": "r²SCAN", "program": "dft", "known_error": "On compounds of Ce, Yb and the actinides in our tests, it told rightly whether a magnet has a net moment or is an antiferromagnet in 29 of 41, and gave moments to 30 of 43 that have no magnetic order."}, "notes": ["The moments are spins alone, and a site's is that within a sphere whose radius is about 0.4 of its atom's shortest bond.", "The values with spin–orbit coupling rest on a further run, with no atom moved and the spins started along c. All the others leave it out.", "A partly filled 5f shell has several states in r²SCAN, and a calculation can end in one that is up to 0.1 eV per atom above the lowest, with another gap and another ranking of the magnetic orders. In our tests, r²SCAN's volumes for metals with moments on uranium ran from 4% too small to 7% too large.", "The moments on uranium are the spins alone, without the orbital moment, which opposes the spin and is usually as large or larger. The real moments on uranium, and their order, may be quite different, and in many such metals they vanish.", "The fillings of the 5f orbitals in these states weren't compared, so some of the difference between them may not be a coupling of the spins.", "DFT can miss strong correlation in the 5f bands of uranium, so the real states at the Fermi level may be quite different.", "r²SCAN can give a metal moments that are too large, or that the real one lacks, and can choose the wrong order."], "caution": "Some of these results are doubtful; see the notes after them.", "structure": {"cell": {"a": 6.976, "b": 4.261, "c": 7.402}, "sites": [["U", "4c", 0.0114, 0.25, 0.2056], ["Ir", "4c", 0.2837, 0.25, 0.911], ["Si", "4c", 0.1797, 0.25, 0.5844]], "relaxed_in": "r²SCAN", "starting_structure": "a calculated one from the Materials Project"}, "values": {"magnetic_order": "antiferromagnetic", "kind_of_order_is_decided_in_this_method": true, "net_moment_μB_per_formula_unit": 0.0, "site_moments_μB": {"U": [1.89, -1.89]}, "with_spin_orbit": {"sizes_of_spin_moments_μB": {"U": 1.66}}, "without_it_on_the_same_k_points": {"sizes_of_spin_moments_μB": {"U": 1.89}}, "list_of_orders": [{"order": "the ground state's order (spins opposed in all of the U–U pairs at 3.53 Å, half at 3.69 Å and none at 7.38 Å)", "energy_meV_per_magnetic_atom": -52}, {"order": "spins opposed in half of the U–U pairs at 3.53 Å, half at 3.69 Å and none at 7.38 Å", "energy_meV_per_magnetic_atom": -44}, {"order": "spins opposed in all of the U–U pairs at 3.53 Å, all at 3.69 Å and none at 7.38 Å", "energy_meV_per_magnetic_atom": -39}, {"order": "spins opposed in all of the U–U pairs at 3.53 Å, half at 3.69 Å and all at 7.38 Å", "energy_meV_per_magnetic_atom": -39}, {"order": "parallel spins", "energy_meV_per_magnetic_atom": 0}]}, "measured": ["Measurements find no magnetic order, by magnetic and specific-heat measurements (Buschow et al., Journal of Applied Physics, 1991)."], "ground_state": {"method": "r²SCAN", "program": "dft", "energy_above_hull_meV_per_atom": 8}, "notes_on_the_results": {"notes": ["By their coarse meshes of k-points, the list's energies can be several meV off.", "The crystal lies 8 meV per atom above another structure of this formula, one from our own calculations in space group Imm2.", "Spins are opposed in all of the U–U pairs at 3.55 Å and in half at 3.72 Å. The spins form (210) layers 1.2 to 1.5 Å apart, two up and two down.", "This is the lowest state found from 15 collinear starts. The list's distances and energies, per U, are from rougher runs with fewer k-points, on the structure relaxed from parallel spins. With the two compared states relaxed and with the full k-points, this state lies 58 meV per U below parallel spins. The list leaves out further states, from −39 up."]}}